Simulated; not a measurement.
{"formula": "CsMo3I3Cl4", "space_group": "P-31c", "property": "Bader charges", "method": {"name": "r²SCAN+U+rVV10 (U = 2.7 eV on Mo), with Bader's analysis of the density", "program": "our DFT code", "known_error": "In our tests on over 100 crystals, our DFT code's and VASP's mean charges of an element differed by 0.01 e in the median, and by about 0.3 e at most, in perchlorates, where our DFT code's match a calculation with all the electrons."}, "notes": ["A Bader charge is not an oxidation state: in a salt it's usually smaller, and in an alloy it also counts how the atoms share the space.", "Our own script averages the atoms' charges, and gives any maximum of the density on a bond between two like atoms of a non-metal or metalloid to those atoms.", "The values leave out spin–orbit coupling.", "The remaining notes are on the crystal's structure and ground state.", "A U works against bonds between atoms of Mo or W, and favours moments in their place. There are such bonds in this crystal, whose energy above the hull may therefore be much too high, unless the competing phases have them too.", "In our tests on five chlorides and bromides, the gap in r²SCAN with a U was up to 1.5 eV too narrow.", "With spin–orbit coupling a gap in r²SCAN+U+rVV10 is usually too narrow, so it needn't be nearer the real one than the gap without."], "caution": "The crystal's structure or ground state is in some doubt; see the notes after the results.", "values": {"mean_charges_e": {"Cs": 0.84, "Mo": 1.04, "I": -0.56, "Cl": -0.57}, "mean_basin_volumes_Å3": {"Cs": 40.6, "Mo": 13.6, "I": 51.8, "Cl": 27.5}}, "structure": {"cell": {"a": 10.381, "c": 15.657}, "sites": [["Cs", "2b", 0, 0, 0], ["Cs", "2c", "1/3", "2/3", 0.25], ["Mo", "12i", 0.1876, 0.5226, 0.6823], ["I", "12i", 0.0495, 0.3582, 0.0856], ["Cl", "4f", "1/3", "2/3", 0.5562], ["Cl", "12i", 0.0583, 0.3865, 0.816]], "relaxed_in": "r²SCAN+U+rVV10 (U = 2.7 eV on Mo)", "starting_structure": "a calculated one from the Materials Cloud three-dimensional crystals database, as copied in the data set Massive Atomic Diversity"}, "ground_state": {"method": "r²SCAN+U+rVV10", "program": "our DFT code", "energy_above_hull_meV_per_atom": 280, "magnetic_order": "none"}, "notes_on_the_results": {"notes": ["The basins leave out 5% of the cell, where the density is under 0.001 electrons per bohr³.", "The remaining notes are on the crystal's structure and ground state.", "The lowest calculated mixture of competing phases rests on the fitted energy of Mo, with which that metal's compounds are usually off by 0.1 eV for each of its atoms, and seldom by over 0.3. Alloys and other metal-rich compounds of Mo are left out in r²SCAN+U+rVV10, and one of them might lower the mixture.", "The ground state's band edges weren't searched for again with spin–orbit coupling, so its gap with that may be too wide."]}, "run_times": {"this_property": ["Our DFT code, r²SCAN+U+rVV10 single point with Bader charges (44 atoms, 48 k-points): 82 s on 16 vCPUs (AMD EPYC)."]}}